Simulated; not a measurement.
{"material": "amorphous SiO₂/largely crystalline HfO₂ with an oxide layer of 50% Nb and 50% Sn", "family": "dipole layers between amorphous silica and largely crystalline hafnia", "design": {"dopant": "Sn", "codopant": "Nb", "share": 50}, "added_cations_1e14_per_cm2": {"Nb": 3.63, "Sn": 3.63}, "method": "Learned potentials made this structure. NEP89 quenched the two films, and PET-MAD relaxed them, and then, with every mass set to 25 u, melted the middle of the stack at 5000 K, held it at 3200 K for 4.5 ps, cooled it to 1400 K in 9 ps and then to 100 K, and relaxed it. r²SCAN at 500 eV (PAW, Γ point, dipole correction) then relaxed it for up to 12 steps, towards 0.12 eV/Å. Atoms tagged 0 stayed where the potentials put them, and those tagged 2 moved as one body. The undoped stacks' and crystalline oxides' values were calculated beforehand in the DFT code, with the same PAW files. A threshold shift is the vacuum step of a blank, which is the same stack with a layer of HfO₂, less this stack's.", "check_against_measurements": "This method missed its check: for six elements, differences between mean shifts were 0.32 V off, where 0.25 was allowed and predicting no change gives 0.44. That supports a large change's direction, and not its size. The other quantities are unchecked. No measured shift was compared for Nb. No measured shift was compared for Sn.", "limits": "There is no silicon channel, gate metal or fixed charge, and the layer was put at the interface by hand. The potentials have no explicit long-range electrostatics. PET-MAD's energies favour large dipoles more than r²SCAN's do, so it probably exaggerates differences between layers. The slab's free faces can set its gap. The melt's height is fixed by an assumed volume for each oxide, which the added thickness mostly repeats.", "note": "This is one small glass. Its step scatters from glass to glass by 0.6 to 1.2 V, depending on the layer, so only the mean of many is a prediction. A state's shares are as the DFT code divides it among the atoms, and another division would give other shares.", "zero_of_the_shifts": "The blank only adds HfO₂ to HfO₂, which should shift nothing, yet its vacuum step lies 0.26 ± 0.05 V from that of the stack with no layer, for an unknown cause. So the zero of these shifts is unsure by about that much, and those from the blank were mostly more negative than the measured ones. This layer's mean shift is negative from the blank and positive from the stack with no layer, so the calculation doesn't show which way it moves a threshold.", "threshold_shift_of_all_cells_V": {"mean": -0.095, "standard_error": 0.073, "cells": 119, "mean_from_the_stack_with_no_layer": 0.182}, "r2SCAN": {"vacuum_step_hafnia_less_silica_eV": -0.279, "slab_gap_eV": 2.907, "highest_filled_state_shares": {"O": 0.95, "Si": 0.01, "Hf": 0.04, "Sn": 0.0, "Nb": 0.0}, "lowest_empty_state_shares": {"O": 0.37, "Si": 0.02, "Hf": 0.01, "Sn": 0.13, "Nb": 0.47}, "threshold_shift_V": -1.546, "largest_force_left_eV_per_angstrom": 0.113, "dopants": {"Nb": {"effective_coordination_number": 4.96, "oxygen_bond_angstrom": 1.942, "share_of_its_oxygens_on_Si": 0.32, "share_of_its_oxygens_on_Hf": 0.32}, "Sn": {"effective_coordination_number": 4.9, "oxygen_bond_angstrom": 2.025, "share_of_its_oxygens_on_Si": 0.28, "share_of_its_oxygens_on_Hf": 0.33}}, "Si_O_Si_bridges": 40, "oxygens_on_one_Si": 15, "O_O_bonds": 0}, "structure_from_the_learned_potentials": {"cell_angstrom": [10.5, 10.5, 29.0], "elements": "O Si O O O O O O Si Si O O O Si O O O Si O O Si O O O Si Si O Si Si Si Si O O O O O O Si Si O Si O Si O O O O O Si Si O O O Si O O O Si O O Si O Si O O Si Si O O O O O Hf O O O Hf O O O O O O O O O Hf O Hf O O O O O O O Hf O O O O O Hf O Hf O O O Hf O Hf Hf Hf O O O Hf O Hf Hf O O O Hf Hf O Hf O Hf O O Hf O O O Hf O Hf Hf Hf O Hf O O O O Sn O O Sn Nb O O Sn O O Nb O O Sn O O O Nb O O O Nb O O", "tags": "11000011000111110101000110110001100010001001010111000100100101010110100021211122221122221212212211122111121222221212111121122122212211111212211111111111111111111111111111", "positions_angstrom": [[6.724, 3.812, 14.559], [0.434, 1.532, 8.86], [7.84, 9.416, 5.549], [8.157, 5.403, 7.339], [1.144, 0.239, 5.796], [3.814, 4.537, 5.537], [6.858, 9.036, 10.261], [6.703, 0.956, 9.598], [5.002, 1.686, 6.072], [2.759, 5.348, 6.499], [5.724, 2.92, 5.326], [0.914, 2.187, 13.463], [4.438, 9.926, 9.624], [3.823, 9.958, 11.132], [1.707, 4.987, 14.596], [6.363, 7.158, 11.87], [7.448, 3.324, 8.847], [10.332, 5.51, 10.886], [1.737, 1.59, 7.918], [2.375, 9.175, 11.205], [8.158, 5.497, 5.711], [0.932, 2.723, 5.598], [3.029, 6.828, 5.918], [9.376, 5.01, 9.652], [8.925, 10.059, 13.225], [9.995, 9.21, 8.602], [10.056, 8.796, 10.147], [6.785, 3.486, 12.997], [6.322, 9.556, 6.115], [4.019, 7.942, 6.533], [8.679, 4.283, 8.389], [5.263, 5.739, 9.888], [0.415, 4.353, 11.767], [1.177, 5.092, 6.398], [6.14, 9.698, 7.733], [0.122, 8.522, 5.553], [9.277, 7.541, 18.641], [4.744, 5.787, 8.395], [5.435, 4.437, 5.78], [9.903, 0.354, 8.651], [5.376, 5.945, 11.51], [5.652, 0.36, 5.455], [0.051, 3.935, 6.176], [6.1, 4.66, 12.095], [9.838, 3.474, 7.571], [5.0, 2.847, 10.086], [8.956, 8.503, 7.589], [3.45, 3.394, 12.291], [10.167, 10.452, 16.046], [6.13, 2.349, 9.023], [4.578, 7.365, 7.97], [5.369, 8.294, 5.702], [9.338, 4.465, 5.222], [6.449, 8.75, 11.817], [8.583, 6.984, 5.311], [2.973, 9.179, 6.443], [0.358, 2.285, 10.188], [1.333, 9.26, 6.4], [5.412, 1.902, 7.617], [3.645, 1.004, 11.519], [9.041, 8.372, 5.967], [4.934, 9.301, 12.099], [1.845, 1.586, 6.298], [7.454, 9.437, 12.87], [5.596, 4.886, 7.342], [4.511, 2.389, 11.613], [6.034, 10.013, 9.288], [3.397, 1.702, 5.889], [10.056, 8.854, 12.983], [3.217, 5.222, 8.082], [0.969, 8.95, 7.956], [6.674, 5.241, 5.082], [6.406, 7.597, 23.492], [10.037, 6.151, 15.676], [10.363, 5.858, 23.865], [8.994, 5.619, 20.319], [7.984, 9.249, 18.43], [6.366, 5.188, 19.283], [2.304, 9.354, 23.913], [5.109, 9.346, 23.862], [2.623, 4.099, 22.089], [10.404, 4.11, 21.902], [3.983, 8.14, 17.897], [7.778, 7.901, 16.864], [2.305, 5.849, 23.907], [7.879, 0.6, 22.101], [6.405, 0.598, 23.489], [7.551, 9.351, 23.918], [0.131, 3.925, 19.369], [10.41, 0.601, 21.905], [1.089, 9.023, 20.053], [10.355, 2.362, 23.856], [2.629, 0.599, 22.097], [6.384, 5.757, 16.544], [5.16, 7.591, 21.904], [7.882, 7.604, 22.108], [2.302, 8.798, 16.949], [6.22, 2.556, 19.677], [1.112, 4.153, 17.417], [5.152, 4.096, 21.896], [2.299, 2.354, 23.907], [3.141, 2.585, 15.713], [5.004, 0.831, 19.762], [9.189, 2.501, 20.251], [10.08, 2.526, 12.123], [10.412, 7.615, 21.913], [1.19, 5.445, 19.904], [7.876, 4.105, 22.096], [3.743, 5.848, 22.379], [7.546, 2.351, 23.907], [8.994, 5.854, 22.392], [1.155, 4.103, 23.485], [2.079, 1.748, 17.268], [5.158, 0.593, 21.901], [3.381, 10.27, 16.012], [5.108, 5.842, 23.857], [4.773, 7.682, 19.616], [4.15, 4.789, 14.55], [0.31, 7.211, 19.82], [7.754, 6.231, 18.133], [5.104, 2.349, 23.854], [8.806, 4.344, 18.255], [4.194, 9.476, 20.285], [1.161, 7.604, 23.495], [1.156, 0.603, 23.49], [3.931, 5.914, 20.213], [3.745, 9.35, 22.384], [7.551, 5.847, 23.916], [8.989, 2.354, 22.382], [8.946, 9.74, 20.139], [10.361, 9.362, 23.876], [3.74, 2.35, 22.378], [3.757, 2.394, 20.305], [6.264, 10.429, 18.338], [3.959, 1.107, 18.094], [7.723, 3.834, 19.932], [0.536, 1.322, 16.102], [6.401, 4.098, 23.484], [0.219, 0.194, 19.591], [8.998, 9.354, 22.396], [2.63, 7.602, 22.1], [4.622, 4.107, 19.585], [4.321, 4.074, 17.672], [6.706, 7.75, 19.213], [9.305, 0.684, 12.182], [4.756, 7.377, 14.434], [5.358, 3.941, 15.979], [1.384, 7.18, 13.127], [1.041, 6.548, 10.353], [6.509, 7.501, 15.394], [3.298, 6.364, 13.968], [9.618, 6.614, 11.875], [1.054, 2.128, 19.093], [9.796, 7.018, 13.883], [5.759, 1.903, 16.121], [9.432, 10.422, 17.577], [5.132, 0.267, 16.604], [2.479, 7.092, 15.654], [1.267, 7.065, 17.822], [2.465, 3.21, 14.002], [5.84, 2.194, 12.539], [7.872, 7.004, 14.101], [8.323, 3.316, 12.565], [1.181, 5.752, 16.421], [3.889, 6.256, 12.12], [1.603, 10.381, 18.051], [6.062, 9.477, 15.663], [0.838, 8.065, 11.451], [0.558, 9.12, 15.845], [9.049, 10.449, 14.813]]}, "structure_after_r2SCAN": {"cell_angstrom": [10.5, 10.5, 29.0], "elements": "O Si O O O O O O Si Si O O O Si O O O Si O O Si O O O Si Si O Si Si Si Si O O O O O O Si Si O Si O Si O O O O O Si Si O O O Si O O O Si O O Si O Si O O Si Si O O O O O Hf O O O Hf O O O O O O O O O Hf O Hf O O O O O O O Hf O O O O O Hf O Hf O O O Hf O Hf Hf Hf O O O Hf O Hf Hf O O O Hf Hf O Hf O Hf O O Hf O O O Hf O Hf Hf Hf O Hf O O O O Sn O O Sn Nb O O Sn O O Nb O O Sn O O O Nb O O O Nb O O", "tags": "11000011000111110101000110110001100010001001010111000100100101010110100021211122221122221212212211122111121222221212111121122122212211111212211111111111111111111111111111", "positions_angstrom": [[6.862, 3.569, 14.445], [0.453, 1.508, 8.867], [7.84, 9.416, 5.549], [8.157, 5.403, 7.339], [1.144, 0.239, 5.796], [3.814, 4.537, 5.537], [6.827, 8.937, 10.211], [6.711, 0.919, 9.592], [5.002, 1.686, 6.072], [2.759, 5.348, 6.499], [5.724, 2.92, 5.326], [0.845, 2.024, 13.417], [4.435, 9.888, 9.598], [3.803, 9.858, 11.101], [1.741, 4.721, 14.502], [6.368, 7.052, 11.889], [7.448, 3.324, 8.847], [10.324, 5.473, 10.921], [1.737, 1.59, 7.918], [2.381, 9.062, 11.144], [8.158, 5.497, 5.711], [0.932, 2.723, 5.598], [3.029, 6.828, 5.918], [9.36, 4.998, 9.663], [8.912, 9.971, 13.099], [9.995, 9.21, 8.602], [10.067, 8.761, 10.125], [6.778, 3.35, 12.864], [6.322, 9.556, 6.115], [4.019, 7.942, 6.533], [8.679, 4.283, 8.389], [5.295, 5.707, 9.869], [0.383, 4.279, 11.77], [1.177, 5.092, 6.398], [6.14, 9.698, 7.733], [0.122, 8.522, 5.553], [9.314, 7.14, 18.592], [4.744, 5.787, 8.395], [5.435, 4.437, 5.78], [9.903, 0.354, 8.651], [5.358, 5.866, 11.492], [5.652, 0.36, 5.455], [0.051, 3.935, 6.176], [6.017, 4.561, 12.092], [9.838, 3.474, 7.571], [4.976, 2.795, 10.04], [8.956, 8.503, 7.589], [3.359, 3.286, 12.169], [10.097, 10.107, 15.913], [6.146, 2.321, 9.018], [4.578, 7.365, 7.97], [5.369, 8.294, 5.702], [9.338, 4.465, 5.222], [6.435, 8.642, 11.769], [8.583, 6.984, 5.311], [2.973, 9.179, 6.443], [0.421, 2.242, 10.196], [1.333, 9.26, 6.4], [5.412, 1.902, 7.617], [3.611, 0.902, 11.488], [9.041, 8.372, 5.967], [4.925, 9.197, 12.058], [1.845, 1.586, 6.298], [7.458, 9.332, 12.775], [5.596, 4.886, 7.342], [4.458, 2.299, 11.535], [6.03, 9.978, 9.289], [3.397, 1.702, 5.889], [10.15, 8.885, 12.876], [3.217, 5.222, 8.082], [0.969, 8.95, 7.956], [6.674, 5.241, 5.082], [6.333, 7.126, 23.265], [10.119, 5.824, 15.697], [10.289, 5.387, 23.639], [8.898, 5.088, 20.084], [7.933, 8.852, 18.278], [6.332, 4.736, 19.112], [2.231, 8.883, 23.686], [5.036, 8.874, 23.635], [2.55, 3.628, 21.862], [10.33, 3.639, 21.675], [4.022, 7.744, 17.728], [7.891, 7.481, 16.782], [2.232, 5.377, 23.68], [7.806, 0.129, 21.874], [6.332, 0.126, 23.262], [7.478, 8.879, 23.692], [0.056, 3.522, 19.272], [10.336, 0.13, 21.678], [1.13, 8.701, 19.923], [10.282, 1.89, 23.629], [2.555, 0.128, 21.871], [6.482, 5.394, 16.432], [5.086, 7.12, 21.677], [7.808, 7.133, 21.881], [2.401, 8.426, 16.823], [6.125, 2.077, 19.44], [1.14, 3.707, 17.309], [5.079, 3.625, 21.669], [2.226, 1.882, 23.681], [3.048, 2.111, 15.551], [4.901, 0.363, 19.527], [9.12, 1.999, 20.043], [10.056, 2.461, 12.064], [10.338, 7.144, 21.686], [1.133, 5.038, 19.77], [7.802, 3.634, 21.869], [3.67, 5.377, 22.152], [7.473, 1.879, 23.68], [8.92, 5.383, 22.165], [1.082, 3.631, 23.258], [2.012, 1.43, 17.144], [5.085, 0.122, 21.674], [3.491, 9.714, 15.714], [5.035, 5.37, 23.631], [4.792, 7.201, 19.452], [4.156, 4.394, 14.462], [0.417, 6.878, 19.647], [7.834, 5.803, 18.066], [5.031, 1.878, 23.628], [8.769, 3.85, 18.048], [4.152, 8.991, 20.069], [1.088, 7.133, 23.269], [1.082, 0.132, 23.263], [3.874, 5.458, 19.988], [3.671, 8.878, 22.157], [7.478, 5.376, 23.69], [8.915, 1.883, 22.155], [8.91, 9.315, 19.964], [10.288, 8.891, 23.65], [3.666, 1.879, 22.151], [3.679, 1.938, 20.058], [6.224, 10.029, 18.136], [3.903, 0.641, 17.822], [7.65, 3.311, 19.684], [0.526, 0.918, 15.951], [6.328, 3.627, 23.257], [0.162, -0.191, 19.419], [8.924, 8.883, 22.169], [2.556, 7.131, 21.874], [4.579, 3.658, 19.375], [4.313, 3.685, 17.451], [6.716, 7.332, 19.074], [9.206, 0.648, 12.094], [4.87, 6.931, 14.42], [5.467, 3.635, 15.828], [1.489, 7.129, 13.177], [1.055, 6.453, 10.324], [6.665, 7.146, 15.268], [3.33, 6.066, 13.918], [9.751, 6.621, 11.926], [0.998, 1.714, 18.995], [10.106, 7.231, 14.162], [5.748, 1.575, 15.903], [9.397, 10.034, 17.434], [5.151, -0.103, 16.353], [2.496, 6.762, 15.562], [1.375, 6.711, 17.724], [2.473, 2.936, 13.907], [5.779, 2.087, 12.466], [8.17, 7.007, 14.048], [8.257, 3.241, 12.282], [1.242, 5.343, 16.356], [3.858, 6.156, 12.056], [1.553, 9.988, 17.811], [6.196, 9.119, 15.519], [0.816, 7.964, 11.422], [0.366, 8.659, 15.608], [8.982, 10.247, 14.713]]}, "run_times": ["melt and quench of 2 cells with the learned potential PET-MAD, 64 runs (170 atoms): 2,131 to 8,545 s each on 4 vCPUs (AMD EPYC, Intel Xeon).", "r²SCAN relaxation, 128 runs (170 atoms): 104 to 881 s each on 16 vCPUs (AMD EPYC, Intel Xeon).", "HSE06 single point, 3 runs (170 atoms): 659 to 1,040 s each on 16 vCPUs (AMD EPYC, Intel Xeon)."]}